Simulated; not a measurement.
{"formula": "CsYCdSe3", "space_group": "Cmcm", "property": "relaxed structure and ground state", "method": {"name": "BLYP", "program": "dft", "in_general": "The crystal is relaxed with density functional theory in a plane-wave PAW code, using BLYP, a GGA functional, with spin. DFT starts from a learned potential's guess (PET-MAD or PET-OMat) where that lies near the starting structure, and from the starting structure too where the guess goes far. A few collinear magnetic orders are tried wherever a moment survives, and the relaxation keeps the starting symmetry unless such an order lowers it. All this is at 0 K, for perfectly ordered crystals, without zero-point energy, spin–orbit coupling, a Hubbard U or long-range dispersion forces."}, "structure": {"cell": {"a": 4.395, "b": 16.826, "c": 11.485}, "sites": [["Cs", "4c", 0, 0.2586, 0.25], ["Y", "4a", 0, 0, 0], ["Cd", "4c", 0, 0.5406, 0.25], ["Se", "4c", 0, 0.9427, 0.25], ["Se", "8f", 0, 0.3861, 0.546]], "relaxed_in": "BLYP", "starting_structure": "a measured one from the Crystallography Open Database", "before_relaxation": {"space_group": "Cmcm", "cell": {"a": 4.239, "b": 15.819, "c": 11.064}, "sites": [["Cs", "4c", 0, 0.2576, 0.25], ["Y", "4a", 0, 0, 0], ["Cd", "4c", 0, 0.5423, 0.25], ["Se", "4c", 0, 0.9408, 0.25], ["Se", "8f", 0, 0.3796, 0.5451]]}}, "values": {"volume_Å3_per_atom": 35.39, "density_g_per_cm3": 4.47, "formation_energy_eV_per_atom": -1.431, "band_gap_eV": 1.97, "least_direct_gap_eV": 1.97, "magnetic_order": "none"}, "measured": ["Measured at 153 K: a = 4.239 Å, b = 15.819 Å and c = 11.064 Å (Mitchell et al., Inorganic Chemistry, 2003; COD 4313788). The relaxed volume is 14.5% larger. In the measured cell, the relaxed fractional coordinates put every atom within 0.11 Å of its measured place."], "notes_on_the_results": {"notes": ["Relaxed CsYCdSe₃: space group Cmcm, 12 atoms in the primitive cell, 35.39 Å³ per atom, 4.47 g/cm³", "Neighbours: Cs has 8 Se (2 at 3.80, 2 at 4.02 and 4 at 4.03 Å). Y has 6 Se (4 at 2.96 and 2 at 3.03 Å) [YSe₆ octahedron, angles 84 to 96°]. Cd has 4 Se (2 at 2.65 and 2 at 2.75 Å) [CdSe₄ tetrahedron, angles 106 to 124°]. Se1 has 2 Cd at 2.75 Å (106° apart), 2 Y at 3.03 Å and 2 Cs at 3.80 Å. Se2 has 1 Cd at 2.65 Å, 2 Y at 2.96 Å and 3 Cs (1 at 4.02 and 2 at 4.03 Å). The shortest Y–Cd distance is 3.68 Å.", "Formation energy: −1.431 eV per atom, from bcc Cs (space group Im-3m), hcp Y (space group P6_3/mmc), hcp Cd (space group P6_3/mmc) and trigonal Se (space group P3_121).", "Magnetism: no moments survive from a start with parallel spins.", "Band gap (BLYP): 1.97 eV, direct, at Γ."]}, "run_times": {"this_calculation": ["BLYP single point (12 atoms, 24 k-points, spin-polarised): 12 s on 4 vCPUs (AMD EPYC).", "BLYP relaxation, 2 runs (12 atoms, 24 k-points): 17 s (8 steps) and 31 s (4 steps) on 4 vCPUs (AMD EPYC).", "BLYP relaxation (12 atoms, 120 k-points, 2 steps): 22 s on 16 vCPUs (AMD EPYC).", "BLYP single point with band energies, 2 runs (12 atoms, 24 k-points): 12 s (bands at 4 k-points) and 28 s (bands at 48 k-points) on 4 vCPUs (AMD EPYC).", "Together these used 13 vCPU-minutes."]}}